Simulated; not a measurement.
{"material": "amorphous SiO₂/largely crystalline HfO₂ with an oxide layer of Ti", "family": "dipole layers between amorphous silica and largely crystalline hafnia", "design": {"dopant": "Ti", "codopant": null, "share": 50}, "added_cations_1e14_per_cm2": {"Ti": 7.26}, "method": "Learned potentials made this structure. NEP89 quenched the two films, and PET-MAD relaxed them, and then, with every mass set to 25 u, melted the middle of the stack at 5000 K, held it at 3200 K for 4.5 ps, cooled it to 1400 K in 9 ps and then to 100 K, and relaxed it. r²SCAN at 500 eV (PAW, Γ point, dipole correction) then relaxed it for up to 12 steps, towards 0.12 eV/Å. Atoms tagged 0 stayed where the potentials put them, and those tagged 2 moved as one body. The undoped stacks' and crystalline oxides' values were calculated beforehand in the DFT code, with the same PAW files. A threshold shift is the vacuum step of a blank, which is the same stack with a layer of HfO₂, less this stack's.", "check_against_measurements": "This method missed its check: for six elements, differences between mean shifts were 0.32 V off, where 0.25 was allowed and predicting no change gives 0.44. That supports a large change's direction, and not its size. The other quantities are unchecked. Measured with Ti alone, in other stacks: about +0.25 V for 1 nm of its oxide (Maeng et al., Applied Physics Letters 96, 082905, 2010).", "limits": "There is no silicon channel, gate metal or fixed charge, and the layer was put at the interface by hand. The potentials have no explicit long-range electrostatics. PET-MAD's energies favour large dipoles more than r²SCAN's do, so it probably exaggerates differences between layers. The slab's free faces can set its gap. The melt's height is fixed by an assumed volume for each oxide, which the added thickness mostly repeats.", "note": "This is one small glass. Its step scatters from glass to glass by 0.6 to 1.2 V, depending on the layer, so only the mean of many is a prediction. A state's shares are as the DFT code divides it among the atoms, and another division would give other shares.", "zero_of_the_shifts": "The blank only adds HfO₂ to HfO₂, which should shift nothing, yet its vacuum step lies 0.26 ± 0.05 V from that of the stack with no layer, for an unknown cause. So the zero of these shifts is unsure by about that much, and those from the blank were mostly more negative than the measured ones. This layer's mean shift is negative from the blank and positive from the stack with no layer, so the calculation doesn't show which way it moves a threshold.", "threshold_shift_of_all_cells_V": {"mean": -0.029, "standard_error": 0.062, "cells": 127, "mean_from_the_stack_with_no_layer": 0.234}, "r2SCAN": {"vacuum_step_hafnia_less_silica_eV": -1.58, "slab_gap_eV": 2.942, "highest_filled_state_shares": {"O": 0.94, "Si": 0.0, "Hf": 0.03, "Ti": 0.03}, "lowest_empty_state_shares": {"O": 0.23, "Si": 0.0, "Hf": 0.02, "Ti": 0.75}, "threshold_shift_V": 0.021, "largest_force_left_eV_per_angstrom": 0.199, "dopants": {"Ti": {"effective_coordination_number": 4.55, "oxygen_bond_angstrom": 1.877, "share_of_its_oxygens_on_Si": 0.29, "share_of_its_oxygens_on_Hf": 0.57}}, "Si_O_Si_bridges": 42, "oxygens_on_one_Si": 12, "O_O_bonds": 0}, "structure_from_the_learned_potentials": {"cell_angstrom": [10.5, 10.5, 29.0], "elements": "O O Si O O O O Si Si O O Si O O O Si O O Si Si Si O O Si O O O Si O O Si Si O O O O O Si Si O O O Si Si O O Si O O Si O O O O O O O O O Si O Si Si O O O O Si Si O O Si O Hf O Hf O Hf Hf O O Hf Hf O O O O Hf O O O O O O O Hf O Hf O Hf O Hf O O Hf O O Hf O O O Hf O Hf O O O O O Hf O O O Hf O O O O Hf Hf O Hf Hf Hf O O O Hf O O O O O Hf Ti Ti O O Ti O O Ti O O O Ti O Ti Ti O O O O O O O O Ti", "tags": "011101000101001110010010000011001100010010101110111010100001101011110111112211121121222211222112111112122111222222221111121112121221121222211222111111111111111111111111", "positions_angstrom": [[2.293, 9.936, 7.36], [7.973, 2.375, 11.489], [3.767, 6.512, 11.33], [3.186, 5.032, 11.085], [10.026, 10.475, 7.565], [0.945, 6.205, 12.352], [7.614, 9.796, 6.256], [3.198, 8.731, 6.766], [0.568, 2.601, 8.833], [4.421, 1.17, 12.734], [9.346, 1.275, 5.468], [5.505, 10.497, 12.548], [1.461, 1.271, 8.841], [9.196, 4.045, 5.6], [7.474, 5.494, 15.646], [6.589, 6.194, 9.99], [0.488, 1.898, 15.806], [6.15, 9.936, 8.412], [1.002, 10.329, 8.26], [7.892, 3.982, 11.611], [3.392, 6.002, 7.642], [3.493, 7.612, 7.918], [0.555, 5.661, 15.767], [0.441, 7.893, 5.965], [5.853, 1.203, 6.45], [0.282, 7.858, 7.607], [1.754, 5.787, 7.708], [6.083, 5.442, 6.907], [7.678, 7.116, 10.841], [8.023, 0.447, 9.796], [0.398, 6.431, 8.417], [9.341, 2.633, 6.389], [6.995, 4.661, 10.44], [3.542, 2.586, 10.533], [2.081, 8.043, 5.694], [0.166, 2.857, 7.291], [4.703, 9.292, 6.284], [3.056, 4.001, 9.866], [6.062, 10.117, 6.796], [10.09, 9.16, 5.384], [3.016, 3.114, 13.103], [6.029, 2.026, 8.911], [6.34, 2.526, 18.228], [9.2, 10.286, 6.16], [0.916, 9.606, 9.72], [1.499, 3.781, 9.442], [0.858, 10.227, 11.242], [9.614, 5.577, 7.822], [9.987, 0.549, 11.521], [3.193, 1.909, 11.996], [9.759, 2.468, 9.725], [6.267, 6.156, 8.35], [3.792, 6.765, 12.907], [4.55, 5.86, 6.441], [5.706, 0.007, 10.916], [10.116, 6.56, 5.454], [7.469, 5.895, 6.134], [5.995, 3.833, 6.911], [8.076, 2.392, 7.369], [6.422, 0.528, 9.567], [2.665, 7.539, 10.739], [9.087, 5.544, 6.245], [8.958, 1.425, 10.647], [3.85, 4.76, 8.612], [0.723, 8.771, 11.988], [6.782, 9.513, 15.88], [5.176, 6.69, 10.606], [1.139, 7.374, 11.244], [6.465, 2.39, 7.393], [9.386, 4.642, 11.663], [0.307, 6.77, 9.97], [10.299, 5.213, 12.894], [6.119, 4.803, 20.054], [7.925, 0.362, 19.432], [4.393, 0.494, 21.606], [7.885, 1.756, 23.185], [9.595, 10.453, 16.066], [0.616, 5.475, 19.296], [2.812, 3.194, 18.1], [6.131, 2.907, 23.614], [2.645, 9.849, 19.84], [5.999, 8.643, 17.599], [9.631, 4.342, 22.083], [9.734, 1.499, 18.549], [4.392, 5.744, 21.601], [9.638, 0.466, 23.559], [0.881, 0.5, 21.602], [4.387, 7.004, 23.182], [4.285, 5.486, 14.93], [9.351, 7.034, 19.904], [9.64, 8.157, 23.612], [7.888, 8.472, 21.799], [4.389, 8.471, 21.794], [6.351, 1.9, 19.758], [9.392, 7.878, 16.309], [4.385, 1.756, 23.185], [6.879, 3.977, 17.78], [4.448, 5.795, 19.51], [4.738, 2.191, 17.976], [7.498, 3.558, 14.892], [8.469, 8.864, 13.456], [0.882, 1.757, 23.184], [9.266, 3.655, 16.084], [0.882, 3.224, 21.793], [0.884, 7.007, 23.179], [6.836, 0.357, 13.356], [1.026, 4.057, 17.886], [5.665, 5.479, 16.536], [6.141, 0.466, 23.557], [4.384, 3.218, 21.79], [2.634, 5.714, 23.544], [9.637, 9.594, 22.086], [7.88, 5.75, 21.602], [2.633, 4.337, 22.08], [7.882, 3.223, 21.795], [0.876, 5.747, 21.599], [1.982, 1.199, 17.644], [2.633, 4.773, 19.844], [6.081, 9.849, 19.9], [9.716, 8.187, 18.327], [0.338, 3.995, 13.805], [2.635, 8.154, 23.61], [2.7, 1.984, 19.786], [4.443, 0.694, 19.494], [9.529, 4.36, 19.976], [6.135, 5.715, 23.558], [1.256, 7.243, 18.511], [6.135, 8.156, 23.616], [2.651, 8.747, 18.059], [6.14, 9.59, 22.088], [7.893, 0.499, 21.604], [0.94, 0.732, 19.451], [7.962, 5.552, 19.411], [6.133, 4.341, 22.085], [0.693, 9.677, 18.054], [9.632, 2.908, 23.612], [2.635, 0.465, 23.553], [7.886, 7.004, 23.186], [2.634, 2.906, 23.61], [7.229, 4.156, 13.071], [9.698, 9.88, 19.999], [0.887, 8.474, 21.788], [9.631, 5.716, 23.554], [2.638, 9.59, 22.085], [4.91, 7.524, 14.091], [0.682, 3.859, 15.642], [4.915, 9.14, 13.24], [5.188, 7.477, 16.071], [7.901, 10.196, 14.731], [2.264, 9.364, 16.113], [4.13, 7.561, 18.728], [8.044, 7.338, 12.718], [4.437, 9.932, 17.866], [5.569, 3.416, 15.413], [9.356, 5.897, 17.839], [3.878, 3.77, 14.615], [9.244, 6.188, 13.727], [9.312, 6.17, 15.964], [1.038, 0.133, 16.39], [7.391, 1.406, 17.618], [4.187, 4.784, 17.795], [8.072, 1.646, 15.1], [2.641, 3.429, 15.901], [7.899, 9.158, 18.279], [2.041, 0.747, 11.739], [6.488, 6.956, 13.493], [6.48, 6.636, 18.214], [9.242, 1.737, 16.63]]}, "structure_after_r2SCAN": {"cell_angstrom": [10.5, 10.5, 29.0], "elements": "O O Si O O O O Si Si O O Si O O O Si O O Si Si Si O O Si O O O Si O O Si Si O O O O O Si Si O O O Si Si O O Si O O Si O O O O O O O O O Si O Si Si O O O O Si Si O O Si O Hf O Hf O Hf Hf O O Hf Hf O O O O Hf O O O O O O O Hf O Hf O Hf O Hf O O Hf O O Hf O O O Hf O Hf O O O O O Hf O O O Hf O O O O Hf Hf O Hf Hf Hf O O O Hf O O O O O Hf Ti Ti O O Ti O O Ti O O O Ti O Ti Ti O O O O O O O O Ti", "tags": "011101000101001110010010000011001100010010101110111010100001101011110111112211121121222211222112111112122111222222221111121112121221121222211222111111111111111111111111", "positions_angstrom": [[2.293, 9.936, 7.36], [7.948, 2.367, 11.503], [3.765, 6.457, 11.432], [3.209, 4.973, 11.136], [10.026, 10.475, 7.565], [0.748, 6.127, 12.427], [7.614, 9.796, 6.256], [3.198, 8.731, 6.766], [0.568, 2.601, 8.833], [4.311, 1.432, 12.696], [9.346, 1.275, 5.468], [5.193, 10.602, 12.38], [1.461, 1.271, 8.841], [9.196, 4.045, 5.6], [6.681, 5.333, 15.452], [6.524, 6.189, 9.972], [-0.382, 1.696, 15.632], [6.15, 9.936, 8.412], [1.002, 10.329, 8.26], [7.728, 3.962, 11.525], [3.392, 6.002, 7.642], [3.493, 7.612, 7.918], [-0.185, 5.463, 15.763], [0.441, 7.893, 5.965], [5.853, 1.203, 6.45], [0.282, 7.858, 7.607], [1.754, 5.787, 7.708], [6.083, 5.442, 6.907], [7.615, 7.128, 10.774], [7.909, 0.392, 9.928], [0.398, 6.431, 8.417], [9.341, 2.633, 6.389], [6.881, 4.627, 10.323], [3.462, 2.55, 10.434], [2.081, 8.043, 5.694], [0.166, 2.857, 7.291], [4.703, 9.292, 6.284], [3.028, 4.012, 9.856], [6.062, 10.117, 6.796], [10.09, 9.16, 5.384], [2.348, 2.955, 12.869], [6.029, 2.026, 8.911], [5.491, 2.266, 18.055], [9.2, 10.286, 6.16], [0.86, 9.549, 9.672], [1.456, 3.811, 9.449], [0.787, 10.12, 11.196], [9.614, 5.577, 7.822], [9.977, 0.523, 11.51], [2.986, 1.87, 11.847], [9.737, 2.395, 9.699], [6.267, 6.156, 8.35], [3.888, 6.714, 13.013], [4.55, 5.86, 6.441], [5.367, 0.106, 10.767], [10.116, 6.56, 5.454], [7.469, 5.895, 6.134], [5.995, 3.833, 6.911], [8.076, 2.392, 7.369], [6.339, 0.538, 9.561], [2.604, 7.45, 10.905], [9.087, 5.544, 6.245], [8.92, 1.397, 10.664], [3.85, 4.76, 8.612], [0.589, 8.687, 11.96], [5.964, 9.178, 15.472], [5.116, 6.681, 10.611], [1.056, 7.266, 11.311], [6.465, 2.39, 7.393], [9.19, 4.671, 11.569], [0.303, 6.706, 9.978], [10.017, 5.18, 12.867], [5.23, 4.487, 19.82], [7.04, 0.076, 19.206], [3.495, 0.18, 21.362], [6.987, 1.442, 22.941], [8.741, 10.286, 15.992], [-0.272, 5.237, 19.101], [1.996, 2.961, 17.95], [5.233, 2.593, 23.37], [1.78, 9.564, 19.6], [5.124, 8.369, 17.425], [8.734, 4.027, 21.838], [8.87, 1.275, 18.41], [3.495, 5.429, 21.356], [8.74, 0.151, 23.315], [-0.016, 0.185, 21.357], [3.489, 6.689, 22.938], [3.217, 5.103, 14.909], [8.533, 6.718, 19.724], [8.743, 7.842, 23.368], [6.991, 8.158, 21.555], [3.492, 8.156, 21.549], [5.467, 1.605, 19.576], [8.636, 7.692, 16.142], [3.488, 1.442, 22.941], [6.099, 3.696, 17.6], [3.62, 5.561, 19.275], [3.892, 1.945, 17.776], [6.802, 3.426, 14.684], [8.425, 8.945, 13.469], [-0.015, 1.442, 22.94], [8.498, 3.488, 15.884], [-0.016, 2.909, 21.548], [-0.013, 6.692, 22.935], [6.622, 0.174, 13.062], [0.178, 3.772, 17.698], [4.804, 5.226, 16.274], [5.244, 0.151, 23.312], [3.487, 2.903, 21.546], [1.737, 5.4, 23.3], [8.74, 9.279, 21.841], [6.983, 5.435, 21.358], [1.736, 4.022, 21.836], [6.985, 2.908, 21.55], [-0.021, 5.433, 21.355], [1.138, 0.938, 17.469], [1.776, 4.517, 19.61], [5.188, 9.531, 19.645], [8.869, 7.94, 18.173], [-0.086, 3.902, 13.758], [1.738, 7.84, 23.366], [1.839, 1.71, 19.605], [3.559, 0.412, 19.254], [8.651, 4.061, 19.733], [5.238, 5.4, 23.314], [0.392, 7.004, 18.325], [5.238, 7.841, 23.371], [1.77, 8.49, 17.801], [5.243, 9.275, 21.844], [6.995, 0.184, 21.359], [0.08, 0.472, 19.24], [7.084, 5.245, 19.175], [5.236, 4.026, 21.84], [-0.16, 9.438, 17.83], [8.735, 2.593, 23.368], [1.738, 0.15, 23.308], [6.989, 6.689, 22.942], [1.736, 2.591, 23.366], [6.9, 4.142, 12.897], [8.808, 9.564, 19.751], [-0.01, 8.159, 21.544], [8.734, 5.401, 23.31], [1.741, 9.275, 21.841], [4.797, 7.89, 14.036], [-0.004, 3.651, 15.595], [4.389, 9.341, 13.009], [4.433, 7.232, 15.831], [7.351, 10.008, 14.635], [1.416, 9.16, 15.88], [3.278, 7.324, 18.454], [7.93, 7.47, 12.628], [3.581, 9.686, 17.599], [4.87, 3.289, 15.195], [8.476, 5.678, 17.644], [3.099, 3.439, 14.5], [8.898, 6.144, 13.636], [8.574, 5.989, 15.774], [0.203, -0.07, 16.187], [6.524, 1.124, 17.457], [3.377, 4.525, 17.601], [7.215, 1.477, 15.048], [1.85, 3.014, 15.806], [7.018, 8.876, 18.035], [2.065, 0.536, 11.618], [6.366, 7.272, 13.398], [5.556, 6.36, 18.056], [8.408, 1.619, 16.511]]}, "run_times": ["melt and quench of 2 cells with the learned potential PET-MAD, 64 runs (168 atoms): 2,288 to 5,323 s each on 4 vCPUs (AMD EPYC, Intel Xeon).", "r²SCAN relaxation, 128 runs (168 atoms): 71 to 881 s each on 16 vCPUs (AMD EPYC, Intel Xeon).", "HSE06 single point, 4 runs (168 atoms): 429 to 846 s each on 16 vCPUs (AMD EPYC, Intel Xeon)."]}